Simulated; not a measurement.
{"formula": "Y4Mg3", "space_group": "I4/mmm", "property": "magnetic moments under pressure", "method": {"name": "r²SCAN, from cells of slightly less and more volume with the shape and atoms relaxed, at 0 K", "program": "dft", "known_error": "In our tests of r²SCAN on three strongly magnetic metals, the net moment's fall with pressure was within 12% of the measured one in two of them, but three times too small in YFe₂, and in 29 crystals whose d ln m/d ln V was 1 or more, another meta-GGA found no magnetic order in half, and typically differed by a factor of two in the rest."}, "notes": ["The remaining notes are on the crystal's structure and ground state.", "r²SCAN can give a metal moments that are too large, or that the real one lacks, and can choose the wrong order."], "caution": "The crystal's structure or ground state is in some doubt; see the notes after the results.", "structure": {"cell": {"a": 3.615, "c": 31.073}, "sites": [["Y", "4e", 0, 0, 0.1493], ["Y", "4e", 0, 0, 0.4306], ["Mg", "2a", 0, 0, 0], ["Mg", "4e", 0, 0, 0.2778]], "relaxed_in": "r²SCAN", "starting_structure": "a calculated one from the Alexandria database"}, "values": {"log_moment_slope_with_log_volume": -0.15, "hydrostatic_bulk_modulus_GPa": 41.4}, "ground_state": {"method": "r²SCAN", "program": "dft", "energy_above_hull_meV_per_atom": 48, "magnetic_order": "ferromagnetic", "kind_of_order_is_decided_in_this_method": false}, "notes_on_the_results": {"notes": ["With 2% less and more volume (steps of 0.02 in ln V), and the shape and atoms relaxed, in the same magnetic order, the pressure changes by +0.86 and −0.80 GPa, which is a bulk modulus of 41.4 GPa. Each 1% of volume changes a by 0.30% and c by 0.40%.", "The integral of the spin density's size, which is 0.38 μB per atom, changes by +0.21% when squeezed and by −0.40% when stretched, so d ln m/d ln V is −0.15. The net moment changes by +0.012 and −0.018 μB per formula unit.", "The remaining notes are on the crystal's structure and ground state.", "The magnetic order is undecided, since the lowest states are too close to rank with confidence."]}, "run_times": {"this_property": ["r²SCAN relaxation in a fixed cell, 5 runs (7 atoms, 484 k-points, spin-polarised): from 16 s (2 steps) to 28 s (3 steps) on 16 vCPUs, summing to 98 s."]}}